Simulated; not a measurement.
{"formula": "Y6PdZn", "space_group": "I4/mmm", "property": "magnetic ground state among collinear orders", "method": {"name": "r²SCAN", "program": "dft", "known_error": "On metals with no moment on V to Ni or in an f shell in our tests, it told rightly whether a magnet has a net moment or is an antiferromagnet in 4 of 7, gave moments to 7 of 18 that have no magnetic order, and made weak magnets' moments several times too large. Its competing phases and elements may have used any of our builds. Put on one zero, their energies agreed within 0.13 meV per atom in nine of ten, but about one magnetic run in fifty ended in another state."}, "notes": ["The moments are spins alone, and a site's is that within a sphere whose radius is about 0.4 of its atom's shortest bond.", "A label such as Y1 counts that element's sites, in the structure's order.", "r²SCAN can give a metal moments that are too large, or that the real one lacks, and can choose the wrong order."], "caution": "Some of these results are doubtful; see the notes after them.", "values": {"magnetic_order": "antiferromagnetic", "kind_of_order_is_decided_in_this_method": true, "net_moment_μB_per_formula_unit": 0.0, "site_moments_μB": {"Y1": [0.46, -0.46], "Y2": [0.17, -0.17, 0.0], "Pd": [0.06, -0.06]}, "list_of_orders": [{"order": "the ground state's order (spins opposed in none of the Y2–Y2 pairs at 3.44 Å, 1/4 of the Y1–Y1 pairs at 3.58 Å and half at 5.05 Å)", "energy_meV_per_magnetic_atom": -8.0}, {"order": "spins opposed in half of the Y1–Y1 pairs at 3.58 Å and all at 5.05 Å (0.4 μB on only 1/3 of the Y)", "energy_meV_per_magnetic_atom": -3.2}, {"order": "parallel spins (0.2 to 0.6 μB on Y)", "energy_meV_per_magnetic_atom": 0}, {"order": "spins opposed in all of the Y2–Y2 pairs at 3.44 Å, none of the Y1–Y1 pairs at 3.58 Å and none at 5.05 Å", "energy_meV_per_magnetic_atom": 8.1}]}, "structure": {"cell": {"a": 5.046, "c": 17.623}, "sites": [["Y", "4e", 0, 0, 0.2544], ["Y", "8g", 0, 0.5, 0.0976], ["Pd", "2a", 0, 0, 0], ["Zn", "2b", 0, 0, 0.5]], "relaxed_in": "r²SCAN", "starting_structure": "a calculated one from the Alexandria database"}, "ground_state": {"method": "r²SCAN", "program": "dft", "energy_above_hull_meV_per_atom": 74}, "notes_on_the_results": {"notes": ["By their coarse meshes of k-points, the list's energies can be several meV off.", "Spins are opposed in 1/4 of the Y1–Y1 pairs at 3.57 Å and in half at 5.05 Å. The spins form (110) layers 3.6 Å apart, two up and two down.", "This is the lowest state found from ten collinear starts. The list's distances and energies, per magnetic atom, are from rougher runs with fewer k-points, on the structure relaxed from parallel spins. With the two compared states relaxed and with the full k-points, this state lies 13.0 meV per magnetic atom below parallel spins. The list leaves out further states, from +6.1 up. The atoms that count as magnetic here are 1/3 of the Y.", "In its magnetic order, a distortion strains the crystal by up to 0.2% and shifts atoms by up to 0.04 Å, which is averaged out in the structure that is given."]}}